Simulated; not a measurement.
{"formula": "Sc9In2Ga", "space_group": "P4/mmm", "property": "orbital make-up of the electronic states", "method": {"name": "r²SCAN, with Löwdin's projections of the states", "program": "our DFT code", "known_error": "In our tests on 61 crystals, our DFT code and VASP agreed within 0.05 eV on a centre and 1 point on a share nine times in ten, but another choice of orbitals often changes a share by 10 to 60% of itself, and typically moves a centre by 0.1 eV, or by 0.3 for an early metal's d and 0.7 for a metal's p."}, "notes": ["Our DFT code projects the states on free atoms' orbitals, made orthogonal by Löwdin's method, and our own script averages over energy, so counts and shares are approximate.", "A shell's centre is the mean energy of the middle 80% of its filled states, over all its element's atoms, and its marks are the means around their 10% and 90% points. Its count includes its share of the bonds, so a formally empty shell has one too.", "Energies are from the Fermi level, and states are counted down to −17 eV. A shell may have gaps between its marks, so its centre is a mean and needn't be a level. Weight in a distant band can pull a mark far out, and the centre too.", "Densities of states are of both spins, and are converged to about 5%, except beside narrow peaks and in dips. Those at the Fermi level are averaged over about 0.1 eV, so beside a steep edge they take in its tail.", "The rest of the states lies in shells that aren't named, such as most elements' outer s, or in no orbital, as between the atoms. Most metals' empty p shells aren't projected on, so their neighbours' counts and shares take in part of that weight.", "The d shell of Sc is wide enough to take in part of the neighbours' states, so its weight in the filled states and at the Fermi level can be too high.", "These states are calculated without spin–orbit coupling, which would split In 5p.", "The remaining notes are on the crystal's structure and ground state.", "r²SCAN can give a metal moments that are too large, or that the real one lacks, and can choose the wrong order."], "structure": {"cell": {"a": 4.482, "c": 13.439}, "sites": [["Sc", "1a", 0, 0, 0], ["Sc", "2e", 0, 0.5, 0.5], ["Sc", "2g", 0, 0, 0.3304], ["Sc", "4i", 0, 0.5, 0.1602], ["In", "2h", 0.5, 0.5, 0.3308], ["Ga", "1c", 0.5, 0.5, 0]], "relaxed_in": "r²SCAN", "starting_structure": "a calculated one from the Alexandria database"}, "values": {"filled_shells": {"Sc 3d": {"electrons_per_atom": 1.8, "centre_eV": -1.08, "lower_mark_eV": -3.3, "upper_mark_eV": -0.2}, "In 5s": {"electrons_per_atom": 1.2, "centre_eV": -5.91, "lower_mark_eV": -6.8, "upper_mark_eV": -3.7}, "In 5p": {"electrons_per_atom": 2.9, "centre_eV": -1.93, "lower_mark_eV": -3.6, "upper_mark_eV": -0.8}, "Ga 4s": {"electrons_per_atom": 1.3, "centre_eV": -6.35, "lower_mark_eV": -7.1, "upper_mark_eV": -4.2}, "Ga 4p": {"electrons_per_atom": 2.9, "centre_eV": -1.88, "lower_mark_eV": -3.4, "upper_mark_eV": -0.8}}, "states_at_the_fermi_level_per_eV_per_atom": 0.62, "mean_states_per_eV_per_atom_in_ranges_from_the_fermi_level": {"−1.5 to 0 eV": 1.0, "−0.3 to 0 eV": 0.92, "0 to 0.3 eV": 0.71, "0 to 1.5 eV": 1.1}, "shares_at_the_fermi_level_percent": {"Sc 3d": 83, "In 5p": 4, "Ga 4p": 2, "the rest": 10}, "states_at_the_fermi_level_per_eV_per_atom_of_its_element": {"Sc 3d": 0.68, "In 5s": 0.003, "In 5p": 0.15, "Ga 4s": 0.003, "Ga 4p": 0.16}}, "ground_state": {"method": "r²SCAN", "program": "our DFT code", "energy_above_hull_meV_per_atom": 32, "magnetic_order": "ferromagnetic"}, "notes_on_the_results": {"notes": ["Within 1.5 eV of the Fermi level the density of states, per eV and atom and averaged over about 0.1 eV, is highest (1.94) at +0.95 eV. It stays above half of that from +0.53 to +1.18 eV. Within 1.5 eV of the Fermi level it is lowest (0.61) at the lower end of that range."]}, "run_times": {"this_property": ["Our DFT code, r²SCAN single point with density of states (12 atoms, 192 k-points, 1,125-point k-mesh for the density of states, spin-polarised): 48 s on 16 vCPUs (AMD EPYC)."]}}